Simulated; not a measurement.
{"formula": "Fr2SiF6", "space_group": "Fm-3m", "property": "refractive index and optical absorption", "method": {"name": "r²SCAN by independent particles, moved to HSE06's gap, without excitons, local fields, phonons or spin–orbit coupling", "program": "dft", "known_error": "In our tests on 54 crystals with direct gaps over 1.2 eV, it missed the refractive index measured below the gap by 3% on average, while Abbe numbers were about a quarter too high, and absorption near the edge was often only half the measured."}, "notes": ["The onsets rest on HSE06's gap, which is too narrow in such halides, and leave out excitons, which lower a real edge and so take back part of that error. In our tests on five, that gap lay from 1.5 eV under the measured edge of absorption to 0.3 above it.", "The remaining notes are on the crystal's structure and ground state.", "Nearly all the compounds of Fr from which the hull is built are copies of like elements' compounds, so a missing competing phase is likelier than usual.", "The gap of a halide in r²SCAN is typically 25 to 35% too narrow, by our tests."], "caution": "Some of these results are doubtful; see the notes after them.", "values": {"refractive_index_at_long_wavelengths": 1.45, "electronic_permittivity": 2.11, "refractive_index_at_589_nm": 1.46, "abbe_number": 99, "onset_of_direct_absorption_at_1_per_μm_eV": 9.21, "onset_above_band_gap_eV": 0.51, "onset_of_direct_absorption_at_10_per_μm_eV": 9.71, "direct_absorption_at_589_nm_per_μm": 0, "efficiency_of_an_ideal_solar_cell_0.5_μm_thick_by_direct_absorption_percent": 0.0}, "structure": {"cell": {"a": 9.085}, "sites": [["Fr", "8c", 0.25, 0.25, 0.25], ["Si", "4a", 0, 0, 0], ["F", "24e", 0.1871, 0, 0]], "relaxed_in": "r²SCAN", "starting_structure": "a guess, made by putting other elements into another crystal's structure, with its cell estimated from like compounds, by learned potentials and a fit to DFT's volumes"}, "ground_state": {"method": "r²SCAN", "program": "dft", "energy_above_hull_meV_per_atom": 0, "magnetic_order": "none"}, "notes_on_the_results": {"notes": ["Every transition is moved up by 1.22 eV, which makes the least direct gap 8.73 eV, as in HSE06. The band gap in HSE06 is 8.70 eV, and without phonons nothing is absorbed between the two.", "The transition across r²SCAN's least direct gap, at Γ, is forbidden or nearly so: its Kane energy 2|p|²/m is under 0.01 eV. The first transition at that point whose mean Kane energy is 1 eV or more lies 0.50 eV higher.", "Direct absorption that is under 1 per μm, but can still matter in a thick piece, begins at the least direct gap of 8.73 eV.", "Up to 16 eV, the mean ε₂, smoothed by 0.1 eV, has peaks of 0.50 at 10.4 eV, 1.7 at 11.7 eV, 4.0 at 14.0 eV and 3.3 at 15.6 eV.", "Spin–orbit coupling, which is left out, narrows the least direct gap by 0.22 eV, and may move the onsets by as much."]}, "run_times": {"this_property": ["HSE06 single point with band energies (9 atoms, 3×3×3 k-mesh, bands at 4 k-points): 13 s on 16 vCPUs (Intel Xeon).", "r²SCAN single point with independent-particle optics, 2 runs (9 atoms, 5×5×5 k-mesh): 8 s (1 k-point for the optics, 29 empty bands) and 54 s (45 empty bands, k·p interpolation between the k-points) on 4 vCPUs (Intel Xeon).", "Together these used 7.6 vCPU-minutes."]}}